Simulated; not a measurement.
{"material": "amorphous SiO₂/largely crystalline HfO₂ with an oxide layer of 75% La and 25% Tc", "family": "dipole layers between amorphous silica and largely crystalline hafnia", "design": {"dopant": "La", "codopant": "Tc", "share": 25}, "added_cations_1e14_per_cm2": {"La": 5.44, "Tc": 1.81}, "method": "Learned potentials made this structure. NEP89 quenched the two films, and PET-MAD relaxed them, and then, with every mass set to 25 u, melted the middle of the stack at 5000 K, held it at 3200 K for 4.5 ps, cooled it to 1400 K in 9 ps and then to 100 K, and relaxed it. r²SCAN at 500 eV (PAW, Γ point, dipole correction) then relaxed it for up to 12 steps, towards 0.12 eV/Å. Atoms tagged 0 stayed where the potentials put them, and those tagged 2 moved as one body. The undoped stacks' and crystalline oxides' values were calculated beforehand in the DFT code, with the same PAW files. A threshold shift is the vacuum step of a blank, which is the same stack with a layer of HfO₂, less this stack's. In trials with Tc alone, no chain of bonds joined the silica to the hafnia in 8 of 11 cells. The shift of such a cell is that of two separate faces with the oxide between them, and not of a bonded gate stack.", "check_against_measurements": "This method missed its check: for six elements, differences between mean shifts were 0.32 V off, where 0.25 was allowed and predicting no change gives 0.44. That supports a large change's direction, and not its size. The other quantities are unchecked. No measured shift was compared for Tc.", "limits": "There is no silicon channel, gate metal or fixed charge, and the layer was put at the interface by hand. The potentials have no explicit long-range electrostatics. PET-MAD's energies favour large dipoles more than r²SCAN's do, so it probably exaggerates differences between layers. The slab's free faces can set its gap. The melt's height is fixed by an assumed volume for each oxide, which the added thickness mostly repeats.", "note": "This is one small glass. Its step scatters from glass to glass by 0.6 to 1.2 V, depending on the layer, so only the mean of many is a prediction. A state's shares are as the DFT code divides it among the atoms, and another division would give other shares.", "zero_of_the_shifts": "The blank only adds HfO₂ to HfO₂, which should shift nothing, yet its vacuum step lies 0.26 ± 0.05 V from that of the stack with no layer, for an unknown cause. So the zero of these shifts is unsure by about that much, and those from the blank were mostly more negative than the measured ones.", "threshold_shift_of_all_cells_V": {"mean": -0.511, "standard_error": 0.071, "cells": 113, "mean_from_the_stack_with_no_layer": -0.247}, "left_out_of_the_mean_because": "the gap was under 0.2 eV", "r2SCAN": {"vacuum_step_hafnia_less_silica_eV": -0.254, "slab_gap_eV": 0.064, "highest_filled_state_shares": {"O": 0.95, "Si": 0.0, "Hf": 0.05, "Tc": 0.0, "La": 0.0}, "lowest_empty_state_shares": {"O": 0.49, "Si": 0.02, "Hf": 0.0, "Tc": 0.48, "La": 0.01}, "threshold_shift_V": -1.749, "largest_force_left_eV_per_angstrom": 0.133, "dopants": {"La": {"effective_coordination_number": 5.21, "oxygen_bond_angstrom": 2.414, "share_of_its_oxygens_on_Si": 0.46, "share_of_its_oxygens_on_Hf": 0.57}, "Tc": {"effective_coordination_number": 4.36, "oxygen_bond_angstrom": 1.77, "share_of_its_oxygens_on_Si": 0.3, "share_of_its_oxygens_on_Hf": 0.3}}, "Si_O_Si_bridges": 41, "oxygens_on_one_Si": 14, "O_O_bonds": 0}, "structure_from_the_learned_potentials": {"cell_angstrom": [10.5, 10.5, 31.0], "elements": "O O Si O Si Si Si O O O O Si O O O O O O O Si O Si O Si O Si Si O O Si O Si O O O O O Si O O Si O Si Si O O Si O O O O Si Si O O O Si O Si O O O O O O O O Si O Si Si O Hf O O Hf O Hf O O Hf O Hf O O O O O Hf Hf O O Hf O O O O Hf O O Hf O O O O O O O Hf Hf O O O O Hf O Hf O Hf Hf O O Hf Hf Hf O O Hf O O Hf O Hf O O O O Hf O Hf O O O O O O O O Tc O O O La La La O La O O La O Tc O O O La O O", "tags": "011100011011011010010101011011011011110001000101111110110001100010011101221111111222212112211211212112111122122121222221122211212222211122112121111111111111111111111111", "positions_angstrom": [[1.367, 3.552, 9.364], [0.068, 2.846, 11.702], [6.189, 3.308, 10.309], [3.46, 1.664, 13.391], [2.68, 0.043, 7.569], [1.785, 3.06, 7.868], [7.221, 2.867, 6.253], [1.131, 9.652, 12.092], [5.03, 2.669, 11.228], [1.906, 1.447, 7.801], [1.388, 1.147, 10.496], [2.427, 8.609, 12.282], [5.672, 4.278, 8.956], [1.337, 6.401, 15.105], [3.103, 9.148, 13.672], [3.459, 10.0, 8.915], [0.933, 2.578, 17.942], [0.466, 3.497, 6.943], [2.461, 7.602, 8.895], [10.183, 2.334, 18.896], [6.526, 1.433, 5.852], [0.843, 6.457, 13.608], [8.234, 2.994, 7.605], [7.124, 10.263, 13.286], [9.153, 5.465, 6.875], [7.998, 5.622, 10.793], [7.394, 6.876, 15.581], [6.089, 9.77, 7.086], [9.325, 0.344, 10.791], [7.718, 0.484, 10.389], [8.081, 5.749, 9.194], [0.412, 10.392, 10.786], [9.851, 9.331, 19.745], [5.876, 3.805, 6.466], [9.532, 3.655, 19.64], [9.383, 5.089, 11.414], [6.909, 4.5, 11.148], [1.413, 2.747, 10.789], [10.291, 7.312, 8.188], [7.688, 7.738, 7.664], [4.943, 3.433, 7.777], [6.619, 5.771, 16.395], [8.811, 6.591, 7.996], [9.366, 3.856, 6.723], [3.839, 0.305, 6.422], [3.54, 8.533, 11.073], [5.399, 0.698, 6.818], [2.629, 3.368, 11.609], [7.573, 2.728, 15.879], [7.828, 7.084, 11.514], [1.897, 7.09, 12.531], [9.851, 4.021, 12.512], [8.611, 2.328, 14.682], [5.242, 8.067, 8.876], [7.237, 2.022, 10.029], [4.561, 4.041, 13.459], [3.756, 8.474, 9.447], [8.5, 3.417, 5.334], [6.584, 8.789, 8.253], [6.912, 0.137, 11.754], [0.474, 4.828, 13.383], [1.533, 9.385, 7.273], [3.312, 3.668, 7.566], [7.314, 9.8, 9.302], [4.657, 6.953, 14.127], [0.505, 9.265, 9.666], [5.182, 1.82, 8.008], [8.397, 7.422, 13.005], [8.667, 3.434, 13.461], [3.952, 2.912, 12.492], [1.046, 8.33, 8.452], [3.918, 8.76, 16.24], [8.402, 9.619, 24.132], [4.904, 0.554, 25.659], [4.681, 5.847, 18.225], [8.43, 0.118, 20.262], [0.183, 7.841, 17.607], [6.934, 1.86, 17.719], [6.878, 0.056, 17.183], [8.34, 1.602, 21.635], [10.366, 8.046, 21.378], [10.149, 5.487, 23.85], [1.398, 4.368, 24.136], [3.152, 0.231, 23.848], [3.15, 5.478, 23.841], [8.199, 6.596, 18.628], [10.152, 0.236, 23.84], [6.764, 9.314, 19.968], [10.0, 2.883, 21.6], [6.652, 6.954, 25.233], [1.4, 0.553, 25.66], [4.896, 9.094, 21.948], [4.79, 4.937, 20.012], [1.397, 2.995, 25.61], [2.963, 3.57, 16.286], [3.031, 4.016, 19.533], [4.897, 2.996, 25.614], [8.101, 5.42, 20.371], [3.15, 2.952, 23.654], [6.588, 1.305, 19.709], [3.149, 2.465, 18.049], [8.399, 5.806, 25.666], [3.402, 1.043, 19.502], [1.073, 4.118, 21.729], [3.897, 8.918, 19.616], [8.962, 1.405, 18.303], [10.15, 8.21, 23.653], [6.651, 8.208, 23.65], [6.815, 8.098, 21.605], [10.152, 6.957, 25.238], [4.901, 5.805, 25.655], [6.677, 3.968, 19.849], [10.152, 2.96, 23.652], [0.1, 1.448, 20.232], [3.152, 6.951, 25.229], [3.151, 8.204, 23.645], [10.152, 1.703, 25.234], [6.653, 0.235, 23.842], [6.652, 1.701, 25.238], [1.652, 5.515, 20.354], [5.15, 4.176, 21.951], [8.402, 0.553, 25.66], [1.401, 9.618, 24.131], [3.151, 1.701, 25.238], [2.955, 8.105, 21.443], [8.404, 4.166, 21.994], [8.4, 8.248, 25.606], [4.947, 0.099, 20.337], [4.9, 8.246, 25.603], [8.403, 2.995, 25.608], [4.9, 4.363, 24.135], [6.652, 5.483, 23.844], [8.401, 4.37, 24.138], [1.294, 6.731, 22.014], [6.264, 6.536, 20.428], [8.478, 6.927, 21.692], [1.403, 8.247, 25.604], [4.902, 9.617, 24.132], [5.13, 1.304, 21.855], [6.488, 2.675, 21.567], [1.403, 5.806, 25.662], [5.138, 2.711, 17.581], [6.646, 2.956, 23.657], [5.658, 9.928, 13.893], [8.107, 8.968, 13.43], [10.093, 6.205, 19.975], [6.408, 8.216, 15.669], [10.144, 2.076, 15.123], [4.693, 8.516, 14.725], [2.901, 0.807, 16.929], [8.736, 7.498, 16.212], [0.969, 5.436, 18.242], [8.957, 9.812, 16.236], [0.898, 4.226, 15.905], [2.034, 0.665, 14.922], [9.438, 5.153, 16.848], [1.713, 9.814, 18.584], [7.979, 0.87, 14.133], [3.526, 6.236, 20.9], [5.093, 4.237, 15.616], [1.395, 9.389, 21.981], [9.914, 6.395, 17.985], [7.59, 6.451, 14.018], [8.425, 9.442, 21.974], [0.578, 10.075, 16.446], [5.667, 7.716, 18.139], [1.57, 7.815, 19.894], [9.97, 7.258, 13.239]]}, "structure_after_r2SCAN": {"cell_angstrom": [10.5, 10.5, 31.0], "elements": "O O Si O Si Si Si O O O O Si O O O O O O O Si O Si O Si O Si Si O O Si O Si O O O O O Si O O Si O Si Si O O Si O O O O Si Si O O O Si O Si O O O O O O O O Si O Si Si O Hf O O Hf O Hf O O Hf O Hf O O O O O Hf Hf O O Hf O O O O Hf O O Hf O O O O O O O Hf Hf O O O O Hf O Hf O Hf Hf O O Hf Hf Hf O O Hf O O Hf O Hf O O O O Hf O Hf O O O O O O O O Tc O O O La La La O La O O La O Tc O O O La O O", "tags": "011100011011011010010101011011011011110001000101111110110001100010011101221111111222212112211211212112111122122121222221122211212222211122112121111111111111111111111111", "positions_angstrom": [[1.367, 3.552, 9.364], [0.049, 2.872, 11.677], [6.21, 3.338, 10.303], [3.561, 1.505, 13.227], [2.68, 0.043, 7.569], [1.785, 3.06, 7.868], [7.221, 2.867, 6.253], [1.116, 9.672, 12.078], [5.033, 2.696, 11.179], [1.906, 1.447, 7.801], [1.354, 1.154, 10.473], [2.401, 8.635, 12.226], [5.672, 4.278, 8.956], [1.497, 6.371, 15.003], [3.113, 9.138, 13.629], [3.459, 10.0, 8.915], [1.162, 2.283, 17.662], [0.466, 3.497, 6.943], [2.461, 7.602, 8.895], [10.441, 2.009, 18.661], [6.526, 1.433, 5.852], [0.875, 6.471, 13.557], [8.234, 2.994, 7.605], [7.077, 10.296, 13.234], [9.153, 5.465, 6.875], [7.998, 5.661, 10.785], [7.486, 6.846, 15.411], [6.089, 9.77, 7.086], [9.292, 0.332, 10.805], [7.692, 0.497, 10.378], [8.081, 5.749, 9.194], [0.382, 10.403, 10.774], [10.134, 8.972, 19.602], [5.876, 3.805, 6.466], [9.822, 3.331, 19.414], [9.382, 5.132, 11.399], [6.903, 4.545, 11.151], [1.407, 2.747, 10.79], [10.291, 7.312, 8.188], [7.688, 7.738, 7.664], [4.943, 3.433, 7.777], [6.894, 5.672, 16.269], [8.811, 6.591, 7.996], [9.366, 3.856, 6.723], [3.839, 0.305, 6.422], [3.547, 8.574, 11.064], [5.399, 0.698, 6.818], [2.617, 3.333, 11.648], [7.642, 2.725, 15.863], [7.894, 7.172, 11.415], [1.891, 7.113, 12.445], [9.846, 4.054, 12.482], [8.625, 2.337, 14.621], [5.242, 8.067, 8.876], [7.261, 2.051, 10.025], [4.562, 3.932, 13.503], [3.756, 8.474, 9.447], [8.5, 3.417, 5.334], [6.584, 8.789, 8.253], [6.821, 0.147, 11.706], [0.484, 4.858, 13.328], [1.533, 9.385, 7.273], [3.312, 3.668, 7.566], [7.314, 9.8, 9.302], [4.623, 6.997, 13.707], [0.505, 9.265, 9.666], [5.182, 1.82, 8.008], [8.45, 7.494, 12.913], [8.672, 3.483, 13.446], [3.985, 2.85, 12.464], [1.046, 8.33, 8.452], [3.787, 8.333, 16.052], [8.693, 9.237, 23.921], [5.195, 0.173, 25.448], [4.903, 5.461, 17.946], [8.676, -0.29, 20.079], [0.319, 7.598, 17.378], [7.122, 1.726, 17.698], [7.04, -0.005, 16.955], [8.661, 1.221, 21.399], [10.65, 7.659, 21.216], [10.441, 5.105, 23.639], [1.689, 3.986, 23.925], [3.443, -0.151, 23.636], [3.442, 5.097, 23.63], [8.539, 6.318, 18.473], [10.443, -0.146, 23.628], [7.017, 8.931, 19.751], [10.317, 2.501, 21.398], [6.943, 6.573, 25.021], [1.691, 0.171, 25.449], [5.173, 8.707, 21.731], [5.081, 4.536, 19.766], [1.688, 2.613, 25.399], [3.14, 3.108, 16.072], [3.265, 3.672, 19.369], [5.188, 2.615, 25.403], [8.408, 5.033, 20.186], [3.441, 2.571, 23.443], [6.814, 0.931, 19.575], [3.342, 2.115, 17.948], [8.69, 5.425, 25.455], [3.619, 0.716, 19.4], [1.361, 3.752, 21.536], [4.154, 8.577, 19.399], [9.181, 1.116, 18.096], [10.442, 7.828, 23.442], [6.942, 7.826, 23.438], [7.078, 7.703, 21.403], [10.443, 6.575, 25.027], [5.192, 5.424, 25.444], [7.014, 3.56, 19.566], [10.443, 2.578, 23.441], [0.436, 1.125, 19.955], [3.443, 6.57, 25.018], [3.442, 7.822, 23.434], [10.444, 1.321, 25.023], [6.944, -0.146, 23.631], [6.943, 1.319, 25.026], [1.952, 5.149, 20.185], [5.465, 3.797, 21.678], [8.694, 0.172, 25.449], [1.692, 9.236, 23.92], [3.443, 1.32, 25.027], [3.235, 7.722, 21.265], [8.701, 3.774, 21.773], [8.692, 7.867, 25.394], [5.179, -0.24, 20.193], [5.192, 7.865, 25.392], [8.694, 2.613, 25.397], [5.192, 3.982, 23.924], [6.943, 5.101, 23.633], [8.693, 3.988, 23.926], [1.62, 6.368, 21.839], [6.535, 6.139, 20.185], [8.734, 6.544, 21.496], [1.694, 7.865, 25.393], [5.194, 9.236, 23.92], [5.415, 0.931, 21.716], [6.786, 2.285, 21.379], [1.694, 5.424, 25.45], [5.302, 2.555, 17.603], [6.937, 2.575, 23.446], [5.649, 9.886, 13.921], [8.1, 9.025, 13.35], [10.393, 5.809, 19.842], [6.204, 7.948, 15.514], [10.148, 1.982, 15.019], [4.651, 8.418, 14.587], [3.265, 0.443, 16.819], [8.676, 7.707, 15.972], [1.291, 5.174, 18.023], [9.169, 9.91, 16.009], [1.199, 4.129, 15.731], [2.178, 0.727, 14.957], [9.711, 5.138, 16.503], [1.935, 9.453, 18.457], [7.903, 0.949, 14.022], [3.846, 5.88, 20.645], [5.304, 4.051, 15.662], [1.682, 9.019, 21.756], [10.224, 6.113, 17.854], [7.625, 6.457, 13.844], [8.664, 9.056, 21.763], [0.802, 9.949, 16.354], [5.829, 7.415, 18.038], [1.842, 7.419, 19.699], [10.012, 7.324, 13.232]]}, "run_times": ["melt and quench of 2 cells with the learned potential PET-MAD, 64 runs (168 atoms): 2,134 to 11,784 s each on 4 vCPUs (AMD EPYC, Intel Xeon).", "r²SCAN relaxation, 128 runs (168 atoms): 155 to 1,141 s each on 16 vCPUs (AMD EPYC, Intel Xeon).", "HSE06 single point, 4 runs (168 atoms): 984 to 2,833 s each on 16 vCPUs (AMD EPYC, Intel Xeon)."]}